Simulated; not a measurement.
{"formula": "SrMnO3", "space_group": "C2/c", "property": "magnetic ground state among collinear orders", "method": {"name": "r²SCAN+U (U = 1.7 eV on Mn)", "program": "dft", "known_error": "On oxides and halides with a U in our tests, it told rightly whether a magnet has a net moment or is an antiferromagnet in 158 of 184, missed measured ordered moments by 0.3 μB on average, and gave an order to 10 of 11 that really have none. Its competing phases and elements may have used any of our builds. Put on one zero, their energies agreed within 0.13 meV per atom in nine of ten, but about one magnetic run in fifty ended in another state."}, "notes": ["The moments are spins alone, and a site's is that within a sphere whose radius is about 0.4 of its atom's shortest bond.", "In our tests on oxides, the gap in r²SCAN with a U missed measured ones by 0.5 eV on average, and was about as often too wide as too narrow."], "caution": "Some of these results are doubtful; see the notes after them.", "values": {"magnetic_order": "antiferromagnetic", "kind_of_order_is_decided_in_this_method": true, "net_moment_μB_per_formula_unit": 0.0, "site_moments_μB": {"Mn": [2.52, -2.52]}, "list_of_orders": [{"order": "the ground state's order (spins opposed in all of the Mn–Mn pairs at 2.45 Å and all at 5.47 Å)", "energy_meV_per_magnetic_atom": -96}, {"order": "spins opposed in all of the Mn–Mn pairs at 2.45 Å and half at 5.47 Å", "energy_meV_per_magnetic_atom": -95}, {"order": "spins opposed in all of the Mn–Mn pairs at 2.45 Å and none at 5.47 Å", "energy_meV_per_magnetic_atom": -94}, {"order": "spins opposed in half of the Mn–Mn pairs at 2.45 Å and all at 5.47 Å", "energy_meV_per_magnetic_atom": -47}, {"order": "parallel spins", "energy_meV_per_magnetic_atom": 0}]}, "structure": {"cell": {"a": 5.525, "b": 9.445, "c": 4.849, "beta": 99.3}, "sites": [["Sr", "4e", 0, 0.3323, 0.25], ["Mn", "4a", 0, 0, 0], ["O", "4e", 0, 0.8455, 0.25], ["O", "8f", 0.2318, 0.0771, 0.2963]], "relaxed_in": "r²SCAN+U (U = 1.7 eV on Mn)", "starting_structure": "a calculated one from the Alexandria database"}, "ground_state": {"method": "r²SCAN+U", "program": "dft", "energy_above_hull_meV_per_atom": 45}, "notes_on_the_results": {"notes": ["By their coarse meshes of k-points, the list's energies can be several meV off.", "The crystal lies 45 meV per atom above another structure of this formula, one from the Materials Project in space group C222_1.", "Spins are opposed in all of the Mn–Mn pairs at 2.42 Å. The spins form alternating (011) layers, 2.1 Å apart.", "This is the lowest state found from ten collinear starts. The list's distances and energies, per Mn, are from rougher runs with fewer k-points, on the structure relaxed from parallel spins. With the two compared states relaxed and with the full k-points, this state lies 103 meV per Mn below parallel spins. The list leaves out further states, from −46 up."]}}